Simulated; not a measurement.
{"fragment": "ZnI2", "formula": "ZnI2", "face": "Mo(110)", "about": "Part of a network of reactions for the thermal atomic layer deposition of Mo on itself. The slab was cut from the crystal at rev-vdW-DF2's lattice (a = 3.149 Å), and is 6.7 Å thick, with its lowest 50% of atoms held. In rev-vdW-DF2's tests of this slab with Cl, CO and an adatom, a finer k-mesh than the energies' moved an energy of adsorption by up to 0.03 eV (1.5%), a wider cell (where the site was the same) by 0.02 eV (0.8%), and more held layers by 0.02 eV (0.9%), where the percentages are of those energies' mean size. ", "method": "Plane-wave PAW DFT. rev-vdW-DF2 made the structures and vibrations, from starts that learned potentials proposed, and r²SCAN+rVV10, optB88-vdW and RPBE are single points on those structures. optB88-vdW is close kin to rev-vdW-DF2, so their agreement shows little, and RPBE has no dispersion, so it binds large fragments too weakly. A star marks what is adsorbed. Each fragment is alone in its cell on a clean face, where a film that grows is crowded and rough. Energies are electronic, with no zero-point energy unless they say so. The slab is Mo64, with its lowest 32 atoms held, in a cell of 1.12 nm² by 30 Å, with a dipole correction. Its k-mesh is 2×2 shifted for structures and 3×3 for energies, which are extrapolated from a Gaussian smearing of 0.2 eV. Each energy had a search for lower electronic states. rev-vdW-DF2's also tested for a magnet, and the other methods have spin only where it found one. Free molecules and solids were relaxed in rev-vdW-DF2 too, in cells and meshes of their own, and each method has one cutoff for them and the slab. Atoms count as bonded within 1.22 times the sum of their covalent radii plus 0.1 Å, and hollows of different stacking aren't told apart. Wavenumbers are with the slab held still, so by the reduced mass the stretch of a bond to one of its atoms is too low, by up to about half where that atom is much the lighter.", "search": "The learned potential PET-MAD relaxed 112 starts, which were made by docking it at random sites. It then tried 64 changes to the lowest. Another learned potential relaxed 144 more starts. DFT relaxed 5 of the proposed structures.", "known_errors": ["Against 9 binding energies of H, O and small molecules on Ru, Rh and Ir, derived from measurements, the mean absolute error was 0.33 eV (29% of the mean size) in rev-vdW-DF2, 0.49 (43%) in r²SCAN+rVV10, 0.33 (29%) in optB88-vdW and 0.29 (25%) in RPBE. In rev-vdW-DF2, all of them were too strong. RPBE's error is mostly that of NH₃ and two alkanes, which it binds too weakly or not at all. In rev-vdW-DF2, 7 differences between them of over 0.2 eV (0.61 on average) were 25% off, and 100% had the right sign. So rev-vdW-DF2 missed our pass mark (0.2 eV and 25%, with differences under 50% off and 85% right in sign). Trends between faces are barely tested. No measured case had a halogen, a precursor or a large ligand, or was on Mo or a compound.", "In all 26 whole reactions that were checked against tabulated enthalpies (of metal halides, carbonyls and RuO₄), all four methods put the way from the gaseous precursor to the film too far uphill, by a mean 1.6 to 1.9 eV a molecule (47% to 57% of the mean size). Their spread doesn't show this error, and how it's shared among the steps is unknown.", "A random 75 early fragments were searched again, about three times as hard and from another seed. In rev-vdW-DF2 that found a state over 0.1 eV lower (3% of a mean formation energy) in 6 of them, by at most 0.8 eV. The larger ones among them had had about 50 to 65 starts on PET-MAD, where later ones have 112."], "first_starts_that_became_something_else_on_PET-MAD": {"Zn* + 2 I*": 88, "ZnI* + I*": 23}, "adsorption_energy_eV": {"reaction": "ZnI2(g) → ZnI2*", "rev-vdW-DF2": -3.74, "r²SCAN+rVV10": -3.99, "optB88-vdW": -3.67, "RPBE": -2.29, "range": "1.70 eV, 50% of their mean size (0.32 eV without RPBE)", "signs": "agree"}, "formation_energy_eV": {"reaction": "Zn(solid) + 2 HI(g) → ZnI2* + H2(g)", "rev-vdW-DF2": -5.03, "r²SCAN+rVV10": -5.24, "optB88-vdW": -5.04, "RPBE": -3.87, "range": "1.37 eV, 29% of their mean size (0.21 eV without RPBE)", "signs": "agree"}, "desorption": {"about": "Whole, by detailed balance with an ideal gas, assuming that every collision sticks with no barrier, on 15 sites a nm². It may react sooner. The adsorbate's atoms vibrate harmonically on a rigid slab, with imaginary modes and those under 50 cm⁻¹ raised to that, which understates the entropy of what is loosely bound.", "°C": [200, 300, 400], "rev-vdW-DF2_zero_point_change_on_adsorbing_eV": 0.01, "free_energy_of_adsorption_at_10_Pa_eV": {"rev-vdW-DF2": [-2.52, -2.27, -2.03], "r²SCAN+rVV10": [-2.76, -2.51, -2.27], "optB88-vdW": [-2.44, -2.2, -1.95], "RPBE": [-1.06, -0.82, -0.57]}, "log10_rate_constant_per_s": {"rev-vdW-DF2": [-23.2, -16.4, -11.6], "r²SCAN+rVV10": [-25.7, -18.5, -13.4], "optB88-vdW": [-22.4, -15.7, -11.1], "RPBE": [-7.7, -3.6, -0.7], "range": [18.0, 14.9, 12.7], "range_without_RPBE": [3.3, 2.8, 2.3]}}, "in_rev-vdW-DF2": {"bonded": "Zn to 3 Mo; I to 3 Mo (×2)", "bonds_to_the_slab_Å": {"Zn1–Mo(s)": [2.56, 2.87, 2.87], "I2–Mo(s)": [2.77, 2.89, 3.01], "I3–Mo(s)": [2.77, 2.89, 3.01]}, "bader_charge_e": -0.76, "bader_charges_e": {"Zn1": 0.04, "I2": -0.4, "I3": -0.4}, "work_function_eV": {"clean": 4.84, "with_it": 4.26}, "d_band_centre_of_the_bonded_atoms_when_clean_eV": -0.21, "largest_move_of_a_slab_atom_Å": 0.11, "wavenumbers_cm-1": "34 44 49 60 70 87 116 121 155", "structure_Å": "Zn1 0.00 0.00 2.22; I2 1.13 -3.10 2.36; I3 3.30 -0.04 2.36; Mo(s) -0.13 -1.89 0.06; Mo(s) -1.03 0.73 0.00; Mo(s) 1.74 0.75 0.06; Mo(s) 0.86 -4.52 0.00; Mo(s) 2.72 -1.92 0.09; Mo(s) 4.55 0.69 0.00"}, "doubts": ["Some of these results are doubtful; see the notes after them."], "notes_on_the_results": {"doubts": ["In DFT 4 of its 5 starts didn't stay whole, and the lowest of those became Zn* + 2 I*, so this minimum may be a high and short-lived one, whose energy is no guide to how strongly the face binds it."]}, "run_times": ["a search for a fragment's poses with the learned potential PET-MAD (67 atoms): 261 s on 16 vCPUs (AMD EPYC).", "relaxations with a learned potential, and not DFT (67 atoms): 13 s on one shared H100.", "rev-vdW-DF2 relaxation of a slab, 6 runs (64 to 67 atoms): 29 to 1,479 s each on 16 vCPUs (AMD EPYC, Intel Xeon).", "rev-vdW-DF2 single point on a slab, with a search for lower electronic states, 3 runs (64 to 67 atoms): 29 to 960 s each on 16 vCPUs (AMD EPYC, Intel Xeon).", "r²SCAN+rVV10 single point on a slab, with a search for lower electronic states, 2 runs (64 to 67 atoms): 192 to 360 s each on 16 vCPUs (AMD EPYC, Intel Xeon).", "optB88-vdW single point on a slab, with a search for lower electronic states, 2 runs (64 to 67 atoms): 177 to 218 s each on 16 vCPUs (Intel Xeon).", "RPBE single point on a slab, with a search for lower electronic states, 2 runs (64 to 67 atoms): 59 to 108 s each on 16 vCPUs (Intel Xeon).", "rev-vdW-DF2 force constants of an adsorbate by finite differences in the DFT code (67 atoms): 899 s on 16 vCPUs (Intel Xeon)."]}